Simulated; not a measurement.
{"formula": "TaMnP", "space_group": "P-62m", "property": "orbital make-up of the electronic states", "method": {"name": "r²SCAN, with Löwdin's projections of the states", "program": "our DFT code", "known_error": "In our tests on 61 crystals, our DFT code and VASP agreed within 0.05 eV on a centre and 1 point on a share nine times in ten, but another choice of orbitals often changes a share by 10 to 60% of itself, and typically moves a centre by 0.1 eV, or by 0.3 for an early metal's d and 0.7 for a metal's p."}, "notes": ["Our DFT code projects the states on free atoms' orbitals, made orthogonal by Löwdin's method, and our own script averages over energy, so counts and shares are approximate.", "A shell's centre is the mean energy of the middle 80% of its filled states, over all its element's atoms, and its marks are the means around their 10% and 90% points. Its count includes its share of the bonds, so a formally empty shell has one too.", "Energies are from the Fermi level, and states are counted down to −12 eV, or −17 for Ta 5d and P 3p. A shell may have gaps between its marks, so its centre is a mean and needn't be a level. Weight in a distant band can pull a mark far out, and the centre too.", "Densities of states are of both spins, and are converged to about 5%, except beside narrow peaks and in dips. Those at the Fermi level are averaged over about 0.1 eV, so beside a steep edge they take in its tail.", "The rest of the states lies in shells that aren't named, such as most elements' outer s, or in no orbital, as between the atoms. Most metals' empty p shells aren't projected on, so their neighbours' counts and shares take in part of that weight.", "These states are calculated without spin–orbit coupling, which would split Ta 5d.", "The remaining notes are on the crystal's structure and ground state.", "r²SCAN can give a metal moments that are too large, or that the real one lacks, and can choose the wrong order."], "caution": "The crystal's structure or ground state is in some doubt; see the notes after the results.", "values": {"filled_shells": {"Ta 5d": {"electrons_per_atom": 4.3, "centre_eV": -3.64, "lower_mark_eV": -8.4, "upper_mark_eV": -0.9}, "Mn 3d": {"electrons_per_atom": 5.9, "centre_eV": -2.67, "lower_mark_eV": -5.3, "upper_mark_eV": -0.9}, "P 3p": {"electrons_per_atom": 3.7, "centre_eV": -5.96, "lower_mark_eV": -7.9, "upper_mark_eV": -3.3}}, "states_at_the_fermi_level_per_eV_per_atom": 0.42, "mean_states_per_eV_per_atom_in_ranges_from_the_fermi_level": {"−1.5 to 0 eV": 0.53, "−0.3 to 0 eV": 0.33, "0 to 0.3 eV": 0.59, "0 to 1.5 eV": 0.71}, "shares_at_the_fermi_level_percent": {"Mn 3d": 46, "Ta 5d": 41, "P 3p": 5, "the rest": 8}, "states_at_the_fermi_level_per_eV_per_atom_of_its_element": {"Ta 5d": 0.51, "Mn 3d": 0.58, "P 3p": 0.068}}, "structure": {"cell": {"a": 6.315, "c": 3.467}, "sites": [["Ta", "3f", 0.4085, 0, 0], ["Mn", "3g", 0.7493, 0, 0.5], ["P", "1a", 0, 0, 0], ["P", "2d", "1/3", "2/3", 0.5]], "relaxed_in": "r²SCAN", "starting_structure": "a calculated one from the Open Quantum Materials Database"}, "ground_state": {"method": "r²SCAN", "program": "our DFT code", "energy_above_hull_meV_per_atom": 32, "magnetic_order": "ferrimagnetic"}, "notes_on_the_results": {"notes": ["Within 1.5 eV of the Fermi level the density of states, per eV and atom and averaged over about 0.1 eV, is highest (0.90) at +1.10 eV. Within 1.5 eV of the Fermi level it is lowest (0.30) at −0.25 eV.", "The remaining notes are on the crystal's structure and ground state.", "The crystal lies 32 meV per atom above another structure of this formula, one from the Materials Project in space group Pnma.", "A non-collinear magnetic order, of which none was calculated, is likely to be lower.", "In its magnetic order, a distortion shifts atoms by up to 0.02 Å, which is averaged out in the structure that is given."]}, "run_times": {"this_property": ["Our DFT code, r²SCAN single point with density of states (9 atoms, 490 k-points, 2,736-point k-mesh for the density of states, spin-polarised): 52 s on 16 vCPUs (AMD EPYC)."]}}